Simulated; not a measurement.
{"formula": "Ba4Cu3Ge20", "space_group": "Pm-3n", "property": "sound speeds, the Debye temperature, and rough estimates of the thermal conductivity", "method": {"name": "Christoffel's equation for sound, starting from the crystal as relaxed in vdW-DF3-opt2", "program": "VASP 6.6.1", "in_general": "The elastic constants, from strained cells in the ground state's own method, give the speeds and the Debye temperature. Cahill's model gives the conductivity of a glass, and Slack's formula a rough one for the crystal, with no scattering calculated and the anharmonicity guessed from Poisson's ratio. In our test on 51 measured crystals, with r²SCAN's elastic constants, Slack's was typically off by a factor of 2.6, either way. The ground state's own program gives the stresses. Our own scripts fit the elastic constants to them, and apply the published formulas."}, "structure": {"cell": {"a": 10.709}, "sites": [["Ba", "2a", 0, 0, 0], ["Ba", "6c", 0.25, 0, 0.5], ["Cu", "6d", 0.25, 0.5, 0], ["Ge", "16i", 0.183, 0.183, 0.183], ["Ge", "24k", 0, 0.1194, 0.3175]], "relaxed_in": "vdW-DF3-opt2", "starting_structure": "a measured one from the Crystallography Open Database"}, "values": {"longitudinal_sound_speed_of_a_polycrystal_in_km/s": null, "shear_sound_speed_of_a_polycrystal_in_km/s": null, "Debye_mean_of_the_sound_speeds_in_km/s": null, "highest_sound_speed_in_any_direction_in_km/s": null, "lowest_sound_speed_in_any_direction_in_km/s": null, "acoustic_impedance_of_a_polycrystal_in_MRayl": null, "Debye_temperature_from_the_elastic_constants_in_K": null, "least_lattice_thermal_conductivity_at_300_K_by_Cahill's_model_in_W/(m_K)": null, "lattice_thermal_conductivity_at_300_K_by_Slack's_formula_in_W/(m_K)": null}, "notes_on_the_results": {"notes": ["Sound, from the elastic constants by VASP's vdW-DF3-opt2: not settled, since a strained cell's calculation failed."]}, "run_times": {"this_calculation": ["The learned potential PET-OMat, finite-difference Hessian to precondition DFT's relaxation (54 atoms): 20 s on 4 vCPUs (AMD EPYC).", "VASP, vdW-DF3-opt2 relaxation in a fixed cell for the elastic constants, unfinished (54 atoms, 6×6×6 k-mesh): 5.0 h on 32 vCPUs (Intel Xeon).", "Together these used 160 vCPU-hours."]}}